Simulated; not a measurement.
{"formula": "BaCa2As2", "space_group": "P-3m1", "property": "phonon spectrum", "method": {"name": "harmonic phonons by finite displacements in r²SCAN+rVV10", "program": "The DFT code for the forces and phonopy 4.13 for the interpolation, with our own scripts for the force constants and sums", "known_error": "In our tests of r²SCAN on insulators without moments, the highest optical frequency at Γ, without any longitudinal shift, was typically 1.3% from the measured one (91 crystals) and the entropy at 298 K 1.2% (62), with nine in ten within about 6 and 4%, but one soft polar mode was 30% too low."}, "notes": ["The force constants are from frozen waves at 8 distinct wavevectors, on a superlattice that is at least 15 Å across.", "The LO–TO splitting is from Born charges and ε∞ found by perturbation theory with r²SCAN.", "The optical frequencies at Γ are without the shift of the longitudinal modes.", "The sums over the modes are given whether or not the crystal survives to each temperature, and leave out anharmonicity and thermal expansion.", "An instability between the calculated wavevectors could be missed, as could a weak one to a uniform strain.", "The Debye temperature is that of a Debye spectrum with the same mean frequency, and can lie far from the usual one, which rests on the sound waves.", "The dispersion's lines are in the reciprocal axes of the conventional cell, and run from Γ up to the wave that doubles the primitive cell. A point with * is interpolated, which is least sure for the lowest branches, and can make a real mode imaginary. At ζ = 0 the longitudinal modes have their shift for that direction.", "The remaining notes are on the crystal's structure and ground state.", "The gap in r²SCAN+rVV10 is typically 20 to 30% too narrow, by our tests."], "structure": {"cell": {"a": 4.859, "c": 7.948}, "sites": [["Ba", "1a", 0, 0, 0], ["Ca", "2d", "1/3", "2/3", 0.3622], ["As", "2d", "1/3", "2/3", 0.7442]], "relaxed_in": "r²SCAN+rVV10", "starting_structure": "a calculated one, made by putting other elements into a structure from the Materials Project or the Crystallography Open Database and relaxing it with the learned potential PET-OMat"}, "values": {"has_imaginary_modes": false, "highest_frequency_cm-1": 242, "optical_frequencies_at_gamma_cm-1": [80, 80, 96, 96, 110, 143, 184, 188, 199, 199, 211, 211], "highest_longitudinal_frequency_at_gamma_cm-1": 242, "frequencies_at_zone_boundary_cm-1": {"A": [50, 50, 61, 61, 76, 81, 97, 97, 157, 190, 200, 200, 210, 210, 222], "L": [65, 65, 70, 74, 102, 107, 110, 142, 150, 154, 166, 191, 213, 220, 237], "M": [68, 70, 72, 82, 102, 108, 115, 140, 142, 161, 167, 191, 213, 220, 227]}, "dispersion_cm-1": {"(ζ, 0, 0)": {"ζ = 0": [0, 0, 0, 80, 93, 96, 96, 110, 143, 184, 188, 199, 211, 211, 242], "ζ = 1/8*": [22, 28, 42, 79, 94, 98, 102, 109, 141, 178, 185, 198, 211, 215, 241], "ζ = 1/4": [42, 53, 73, 79, 97, 102, 104, 118, 137, 171, 177, 194, 212, 219, 237], "ζ = 3/8*": [57, 69, 77, 80, 98, 106, 116, 131, 137, 164, 172, 191, 213, 219, 231], "ζ = 1/2": [68, 70, 72, 82, 102, 108, 115, 140, 142, 161, 167, 191, 213, 220, 227]}, "(ζ, ζ, 0)": {"ζ = 0": [0, 0, 0, 80, 93, 96, 96, 110, 143, 184, 188, 199, 211, 211, 242], "ζ = 1/6*": [48, 60, 76, 79, 100, 104, 109, 119, 136, 170, 173, 195, 213, 219, 234], "ζ = 1/4": [63, 72, 79, 86, 101, 112, 125, 131, 140, 160, 166, 191, 214, 218, 225], "ζ = 1/3*": [67, 76, 76, 94, 106, 106, 136, 141, 141, 158, 158, 189, 215, 219, 219], "ζ = 1/2": [68, 70, 72, 82, 102, 108, 115, 140, 142, 161, 167, 191, 213, 220, 227]}, "(0, 0, ζ)": {"ζ = 0": [0, 0, 0, 80, 80, 96, 96, 134, 143, 188, 199, 199, 211, 211, 222], "ζ = 1/8*": [15, 15, 20, 78, 78, 96, 96, 126, 148, 188, 199, 199, 211, 211, 222], "ζ = 1/4*": [30, 30, 40, 73, 73, 97, 97, 112, 153, 189, 199, 199, 210, 210, 222], "ζ = 3/8*": [42, 42, 59, 66, 66, 96, 97, 97, 156, 190, 200, 200, 210, 210, 222], "ζ = 1/2": [50, 50, 61, 61, 76, 81, 97, 97, 157, 190, 200, 200, 210, 210, 222]}}, "density_of_states": {"bin_width_cm-1": 20, "percent_of_modes": [0, 1, 5, 18, 9, 14, 9, 7, 9, 8, 9, 11, 0]}, "mean_frequency_cm-1": 136, "mean_frequency_by_element_cm-1": {"Ba": 78, "Ca": 176, "As": 126}, "debye_temperature_of_the_mean_frequency_K": 262, "widest_gap_cm-1": 0, "zero_point_energy_meV_per_atom": 25.4, "vibrational_free_energy_meV_per_atom": {"50 K": 25, "100 K": 19, "200 K": -4, "298 K": -39, "600 K": -189, "1000 K": -448}, "vibrational_entropy_J_per_K_mol_atoms": {"50 K": 5.1, "100 K": 14.8, "200 K": 29.2, "298 K": 38.5, "600 K": 55.6, "1000 K": 68.2}, "isochoric_heat_capacity_J_per_K_mol_atoms": {"50 K": 9.6, "100 K": 18.0, "200 K": 22.8, "298 K": 23.9, "600 K": 24.7, "1000 K": 24.8}, "isochoric_specific_heat_at_298_K_J_per_g_K": 0.326, "mean_on_site_force_constant_N_per_m": {"Ba": 54, "Ca": 80, "As": 79}, "rms_displacement_along_one_axis_at_298_K_Å": {"Ba": 0.109, "Ca": 0.107, "As": 0.103}, "rms_displacement_along_one_axis_at_0_K_Å": {"Ba": 0.042, "Ca": 0.053, "As": 0.046}, "rms_displacement_by_axis_at_298_K_Å": {"Ba": {"c": 0.105, "perpendicular to c": 0.111}, "Ca": {"c": 0.109, "perpendicular to c": 0.106}, "As": {"c": 0.106, "perpendicular to c": 0.101}}}, "ground_state": {"method": "r²SCAN+rVV10", "program": "dft", "energy_above_hull_meV_per_atom": 0, "magnetic_order": "none"}, "notes_on_the_results": {"notes": ["The zone's boundary is listed only where a wave doubles the cell. The softest mode there has 79% of its kinetic energy on Ba and 16% on As, and moves the atoms mostly perpendicular to c. Ba moves furthest.", "The spectrum has no gap wider than 6 cm⁻¹."]}, "run_times": {"this_property": ["r²SCAN+rVV10 single point, 7 runs (5 atoms, 192 k-points): 9 to 20 s each on 4 vCPUs (AMD EPYC), summing to 2.1 min.", "r²SCAN+rVV10 single point, 34 runs: from 15 s (10 atoms, 96 k-points) to 31 s (20 atoms, 48 k-points) on 16 vCPUs (AMD EPYC), summing to 13 min.", "r²SCAN DFPT permittivity and Born charges with their ground state (5 atoms, 144 k-points, further k-points of its own for the field's response): 33 s on 4 vCPUs (AMD EPYC).", "phonopy, phonon spectrum and thermal properties from given force constants (5 atoms): 2 s on 4 vCPUs (Intel Xeon).", "phonopy, phonon density of states from given force constants (5 atoms): 1 s on 4 vCPUs (Intel Xeon).", "phonopy, phonon dispersion from given force constants (5 atoms): 1 s on 4 vCPUs (Intel Xeon).", "Together these used 3.7 vCPU-hours."]}}